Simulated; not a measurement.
{"formula": "Ba6Pd2Ag", "space_group": "P-31m", "property": "surface energy and work function", "of": {"face": "(1 0 -1 0)", "termination": "half a plane of Ba2Ag, with Ba2Pd at 2.35 Å beneath it as cut"}, "method": {"name": "r²SCAN on a slab", "program": "dft", "known_error": "In our r²SCAN tests, work functions were 0.2 eV too low on average and up to 0.7 (37 faces of 16 crystals), and five elements' mean surface energies within 21% of measurement; compounds' are untested."}, "notes": ["The surface stress is rough: in our test on one face of a metal, it went from 0.8 to 1.9 N/m with the mesh and the thickness.", "The cut leaves half of one plane on each side, and a face that ends in a whole plane can have very different values.", "The cut breaks 3.3 Ba–Ag (3.42 Å) and 3.3 Ba–Pd (3.18 Å) bonds per nm², for the two new faces together.", "The slab is bare and stoichiometric. A learned potential (PET-OMat) chose its cut and starting positions, from which r²SCAN relaxed it. A reconstruction may have been missed, and no other thickness was tried."], "structure": {"cell": {"a": 7.994, "c": 7.666}, "sites": [["Ba", "6k", 0.3435, 0, 0.2341], ["Pd", "2c", "1/3", "2/3", 0], ["Ag", "1b", 0, 0, 0.5]], "relaxed_in": "r²SCAN", "starting_structure": "a calculated one from the Alexandria database", "slab": {"atoms": 36, "thickness_A": 13.8, "surface_cell": {"a": 7.99, "b": 15.33, "gamma": 90.0}}}, "values": {"surface_energy_J_per_m2": 0.48, "work_function_eV": 2.27, "tensile_surface_stress_averaged_over_directions_N_per_m": 0.1, "outer_atoms_move_out_from_slab_middle_A": {"Ba": -0.18, "Ag": -0.16}}, "ground_state": {"method": "r²SCAN", "program": "dft", "energy_above_hull_meV_per_atom": 17, "magnetic_order": "none"}, "notes_on_the_results": {"notes": ["Another cut of this face gives 0.46 J/m², as the mean of its two sides."]}, "run_times": {"this_property": ["The learned potential PET-OMat, first guess at the structure, which DFT may not use (9 atoms): 11 s on 4 vCPUs (AMD EPYC).", "The learned potential PET-OMat, screening and relaxations of candidate slabs, 3 runs (at most 112 atoms): from 36 s (1 face) to 2.9 min (12 faces) on 16 vCPUs (AMD EPYC), summing to 4.1 min.", "r²SCAN relaxation in a fixed cell, 2 runs (18 atoms, 25 k-points, cell with vacuum, 4 steps): 85 s to 2.1 min each on 4 vCPUs.", "r²SCAN relaxation in a fixed cell (36 atoms, 15 k-points, cell with vacuum, 4 steps): 6 s on one H100 GPU.", "r²SCAN relaxation in a fixed cell, 2 runs (cell with vacuum, 5 steps): 58 s (36 atoms, 15 k-points) and 66 s (27 atoms, 20 k-points) on 16 vCPUs (AMD EPYC).", "r²SCAN single point, 8 runs: from 39 s (18 atoms, 49 k-points, cell with vacuum) to 5.8 min (27 atoms, 35 k-points, cell with vacuum) on 4 vCPUs, summing to 29 min.", "r²SCAN single point, 2 runs: 45 s (18 atoms, 280 k-points) and 77 s (36 atoms, 28 k-points, cell with vacuum) on 16 vCPUs.", "Together these used 4.4 vCPU-hours and 6 s of an H100.", "These runs were for 5 cuts of its faces together."]}}